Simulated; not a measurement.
{"formula": "Ca2CdNpO6", "space_group": "R3", "property": "magnetic ground state among collinear orders", "method": {"name": "r²SCAN+U (U = 1 eV on Np)", "program": "dft", "known_error": "Our tests don't give its error for the magnetic order of a compound of Np or Pu, and it can choose the wrong order, or give one to a crystal that really has none."}, "notes": ["The moments are spins alone, and a site's is that within a sphere whose radius is about 0.4 of its atom's shortest bond.", "A label such as O1 counts that element's sites, in the structure's order.", "The values with spin–orbit coupling rest on a further run, with no atom moved and the spins started along c. All the others leave it out. A small change in an actinide's spin doesn't show that the coupling matters little.", "The moments on neptunium are the spins alone, without the orbital moment, which opposes the spin and is usually as large or larger. The real moments on neptunium, and their order, may be quite different, or they may vanish.", "With spin–orbit coupling a gap in r²SCAN+U is usually too narrow, so it needn't be nearer the real one than the gap without."], "caution": "Some of these results are doubtful; see the notes after them.", "values": {"magnetic_order": "antiferromagnetic", "kind_of_order_is_decided_in_this_method": false, "net_moment_μB_per_formula_unit": 0.0, "site_moments_μB": {"Np": [1.07, -1.07], "O1": [0.05, -0.05], "O2": [0.05, -0.05]}, "with_spin_orbit": {"sizes_of_spin_moments_μB": {"Np": 0.98}}, "without_it_on_the_same_k_points": {"sizes_of_spin_moments_μB": {"Np": 1.07}}, "list_of_orders": [{"order": "the ground state's order (spins opposed in none of the Np–Np pairs at 5.78 Å and all at 5.96 Å)", "energy_meV_per_magnetic_atom": -0.5}, {"order": "spins opposed in 2/3 of the Np–Np pairs at 5.78 Å and 2/3 at 5.96 Å", "energy_meV_per_magnetic_atom": -0.4}, {"order": "spins opposed in 2/3 of the Np–Np pairs at 5.78 Å and 1/3 at 5.96 Å", "energy_meV_per_magnetic_atom": -0.2}, {"order": "parallel spins", "energy_meV_per_magnetic_atom": 0}]}, "structure": {"cell": {"a": 5.775, "c": 14.811}, "sites": [["Ca", "3a", 0, 0, 0], ["Ca", "3a", 0, 0, 0.4922], ["Cd", "3a", 0, 0, 0.2174], ["Np", "3a", 0, 0, 0.7087], ["O", "9b", 0.001, 0.3863, 0.4456], ["O", "9b", 0.0679, 0.6925, 0.2874]], "relaxed_in": "r²SCAN+U (U = 1 eV on Np)", "starting_structure": "a calculated one from the Alexandria database"}, "ground_state": {"method": "r²SCAN+U", "program": "dft", "energy_above_hull_meV_per_atom": 31}, "notes_on_the_results": {"notes": ["By their coarse meshes of k-points, the list's energies can be several meV off.", "The lowest orders that were compared lie within 1 meV per magnetic atom of each other, so in this method the crystal would order only below about 10 K, if at all, unless other pairs of spins couple more strongly.", "The magnetic order is undecided, since the lowest states are too close to rank with confidence. One of them has a net moment of 1.0 μB per formula unit, and the values are for another. Spins are parallel out to 5.78 Å, and opposed in all of the Np–Np pairs at 5.96 Å and in all at 8.30 Å. The spins form alternating (001) layers, 4.9 Å apart.", "This is the lowest state found from five collinear starts. The list's distances and energies, per Np, are from rougher runs with fewer k-points, on the structure relaxed from parallel spins. With the full k-points, and relaxed only where that promised a gain, this state lies 0.5 meV per Np below parallel spins. Relaxing this order promised next to no gain, so its structure is the one to which the parallel start relaxed. The gap depends on the order: in r²SCAN+U and on the same k-points, another state, with a net moment of 1.0 μB per formula unit, has a gap that is 0.22 eV narrower. The list leaves out the state without moments, which lies at +907.", "The electrons with a U may settle in several states, and this is the lowest that a search found in this cell."]}}